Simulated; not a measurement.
{"formula": "AlSbSe3", "space_group": "Cmc2_1", "property": "relaxed structure and formation energy", "method": {"name": "r²SCAN+rVV10", "program": "dft", "known_error": "On layered crystals in our tests, it missed measured formation enthalpies by 0.08 eV per atom and volumes by 1.9% on average. Its competing phases and elements may have used one too. Put on one zero, their energies agreed within 0.13 meV per atom in nine of ten, but about one magnetic run in fifty ended in another state."}, "notes": ["The values with spin–orbit coupling rest on a further run, with no atom moved. All the others leave it out.", "The hull is built from a list of measured and predicted phases of these elements, in the same method. Most of those were relaxed by a learned potential and then loosely by DFT, which in a few left the potential's cell as it was.", "A label such as Se1 counts that element's sites, in the structure's order.", "The formation energy is relative to fcc Al, rhombohedral Sb and trigonal Se.", "Our list of phases has no other structure of this formula, so none was compared.", "The gap in r²SCAN+rVV10 is typically 20 to 30% too narrow, by our tests.", "With spin–orbit coupling a gap in r²SCAN+rVV10 is usually too narrow, so it needn't be nearer the real one than the gap without."], "caution": "Some of these results are doubtful; see the notes after them.", "values": {"formation_energy_eV_per_atom": -0.611, "energy_above_hull_meV_per_atom": 32, "cohesive_energy_eV_per_atom": 3.54, "band_gap_eV": 1.63, "gap_is_direct": false, "least_direct_gap_eV": 1.77, "density_g_per_cm3": 4.65, "volume_Å3_per_atom": 27.57, "magnetic_order": "none", "formation_energy_with_spin_orbit_eV_per_atom": -0.604, "band_gap_with_spin_orbit_eV": 1.5, "least_direct_gap_with_spin_orbit_eV": 1.67, "dimensions_of_bonding": 2, "is_polar": true, "nearest_neighbours_Å": {"Al–Se": 2.34, "Sb–Se": 2.69}, "neighbours": {"Al": "4 Se (1 at 2.34, 1 at 2.37 and 2 at 2.47 Å) [AlSe₄ tetrahedron, angles 102 to 129°]", "Sb": "6 Se (5 at 2.69 to 2.89 and 1 at 3.24 Å)", "Se1": "1 Al at 2.34 Å and 2 Sb at 2.84 Å", "Se2": "1 Al at 2.37 Å and 3 Sb (2 at 2.89 and 1 at 3.24 Å)", "Se3": "2 Al at 2.47 Å and 1 Sb at 2.69 Å"}, "shortest_distances_of_other_pairs_Å": {"Al–Sb": 3.56, "Al–Al": 3.97, "Sb–Sb": 3.97}, "lowest_mixture_of_other_formulas": [{"formula": "Sb2Se3", "space_group": "Pnma", "share_of_atoms": 0.5, "formation_energy_eV_per_atom": -0.289, "structure_is_from": "the Materials Project"}, {"formula": "Al2Se3", "space_group": "Pnma", "share_of_atoms": 0.5, "formation_energy_eV_per_atom": -0.996, "structure_is_by_analogy": true}], "energy_above_that_mixture_meV_per_atom": 32}, "structure": {"cell": {"a": 3.969, "b": 21.925, "c": 6.336}, "sites": [["Al", "4a", 0, 0.1111, 0], ["Sb", "4a", 0, 0.3423, 0.0627], ["Se", "4a", 0, 0.0859, 0.3596], ["Se", "4a", 0, 0.2091, 0.8424], ["Se", "4a", 0, 0.4365, 0.3355]], "relaxed_in": "r²SCAN+rVV10", "before_relaxation": {"source": "a calculated one from the Alexandria database", "space_group": "Cmc2_1", "cell": {"a": 4.008, "b": 23.344, "c": 6.455}, "sites": [["Al", "4a", 0, 0.12, 0], ["Sb", "4a", 0, 0.337, 0.0637], ["Se", "4a", 0, 0.0959, 0.3571], ["Se", "4a", 0, 0.2123, 0.8388], ["Se", "4a", 0, 0.426, 0.3384]]}}, "notes_on_the_results": {"notes": ["DFT reaches this structure both by itself and after a learned potential has taken the relaxation's first steps. No distortion of lower symmetry was looked for, except any that an order of spins or orbitals brings, so the crystal may be unstable against one.", "In a separate calculation of its elastic constants at 0 K, a strain lowered the structure's energy, so it came out mechanically unstable. These values are for it undistorted.", "Through its 4 Se, Al shares edges with 2 Sb, and corners with 2 Al (Al–Se–Al 107°) and 3 Sb. Through its 6 Se, Sb shares edges with 2 Al and 2 Sb, and corners with 3 Al and 4 Sb (Sb–Se–Sb 128°).", "The strongest bonds, judged by their lengths, form layers, and the shortest contact between those is Sb–Se at 3.24 Å.", "The Al₂Se₃ in the mixture lies 5 meV per atom below a measured form, which is in space group Cc (COD 2310488).", "No moments survive from a start with parallel spins.", "The band gap is indirect, from a point near k = (0.17, 1, 0) to Γ. The least direct gap lies at a point near k = (0.17, 0.5, 0). Here k is in the reciprocal axes of the conventional cell."]}, "run_times": {"relaxation_and_ground_state": ["The learned potential PET-MAD, first guess at the structure, which DFT may not use (10 atoms): 12 s on 4 vCPUs (Intel Xeon).", "r²SCAN+rVV10 single point, 3 runs (10 atoms): from 5 s (20 k-points) to 15 s (36 k-points, spin-polarised) on 4 vCPUs, summing to 33 s.", "r²SCAN+rVV10 relaxation, 4 runs (10 atoms): from 8 s (20 k-points, 5 steps) to 54 s (144 k-points, 7 steps) on 4 vCPUs, summing to 2.0 min.", "r²SCAN+rVV10 single point with band energies, 2 runs (10 atoms, 36 k-points): 14 s (bands at 25 k-points) and 18 s (bands at 63 k-points) on 4 vCPUs.", "r²SCAN+rVV10+SOC single point with band energies (10 atoms, 20 k-points, bands at 13 k-points): 39 s on 4 vCPUs (Intel Xeon 6975P-C).", "r²SCAN+rVV10+SOC single point with band energies (10 atoms, 20 k-points, with a search for the band edges over many further k-points): 3 s on one H100 GPU.", "Together these used 16 vCPU-minutes and 3 s of an H100."]}}